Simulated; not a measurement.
{"formula": "K2SnCl6", "space_group": "Fm-3m", "property": "electric field gradients and quadrupole couplings", "method": {"name": "r²SCAN+rVV10", "program": "dft", "known_error": "In our tests on 74 crystals, 83 quadrupole couplings of various elements lay typically 10% from the measured ones, and within 25% four times in five, though small ones can be far off."}, "notes": ["The gradients are for atoms at rest. Vzz is the tensor's principal value of largest size. A coupling is the size of eQVzz/h, for the isotope's tabulated quadrupole moment Q (Stone, IAEA, INDC(NDS)-0833, 2021).", "Spin–orbit coupling is left out, which can move the gradients at and beside Sn. In our tests it moved some heavy elements' by next to nothing, and Bi's in Bi₂Se₃ by over half.", "The remaining notes are on the crystal's structure and ground state.", "A real form can lie above another if it is made at high pressure or temperature. DFT can also misrank two forms, as r²SCAN puts rutile above anatase, and hcp Co above bcc.", "The gap of a halide in r²SCAN+rVV10 is typically 25 to 35% too narrow, by our tests."], "caution": "The crystal's structure or ground state is in some doubt; see the notes after the results.", "values": {"sites": {"K": {"Vzz_1e21_V_per_m2": 0.0}, "Sn": {"Vzz_1e21_V_per_m2": 0.0}, "Cl": {"Vzz_1e21_V_per_m2": 15.4, "asymmetry": 0.0, "Vzz_axis": "along ⟨100⟩ (towards a neighbouring Sn)", "isotope": "35Cl", "quadrupole_coupling_size_MHz": 30.4, "highest_NQR_line_MHz": 15.2}}}, "structure": {"cell": {"a": 9.882}, "sites": [["K", "8c", 0.25, 0.25, 0.25], ["Sn", "4a", 0, 0, 0], ["Cl", "24e", 0.2465, 0, 0]], "relaxed_in": "r²SCAN+rVV10", "starting_structure": "a measured one from the Crystallography Open Database"}, "ground_state": {"method": "r²SCAN+rVV10", "program": "dft", "energy_above_hull_meV_per_atom": 6, "magnetic_order": "none"}, "notes_on_the_results": {"notes": ["Among the atoms of Cl, Vzz lies along 3 different directions.", "By Löwdin's projections, Cl's p orbital along the axis of Vzz holds 1.63 electrons, and the two across it 1.94 each on average. These counts move charge from anions to cations, so they compare only between sites with like neighbours, and to about 0.03 electron. In our tests such counts followed large changes of a gradient, but not always those of about 10%.", "The remaining notes are on the crystal's structure and ground state.", "The crystal lies 6 meV per atom above another structure of this formula, one from the Materials Project in space group P2_1/c."]}, "run_times": {"this_property": ["r²SCAN+rVV10 single point with electric field gradients (9 atoms, 6×6×6 k-mesh): 9 s on 4 vCPUs (AMD EPYC).", "r²SCAN+rVV10 single point (9 atoms, 6×6×6 k-mesh): 11 s on 4 vCPUs (AMD EPYC).", "Together these used 80 vCPU-seconds."]}}